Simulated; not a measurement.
{"formula": "AgH3F4", "space_group": "R-3c", "property": "spin–orbit splittings at the band edges", "method": {"name": "r²SCAN with spin–orbit coupling", "program": "dft", "known_error": "In our tests on 11 semiconductors with no atom heavier than tellurium, r²SCAN's split-off energies were typically 5% under the measured ones (in Carrier and Wei, arXiv:cond-mat/0403409), while its gaps are usually too narrow, and its spin splittings have had only one test against measurement (Sakano et al., arXiv:1205.3005)."}, "notes": ["The bands, and so the gap, were made self-consistent with spin–orbit coupling, with no atom moved.", "The crystal has an inversion, which with time reversal keeps every level twofold, so no band's spins are split.", "The remaining notes are on the crystal's structure and ground state.", "r²SCAN puts Cu's and Ag's filled d levels too high, so such a compound's gap is typically 1 to 2 eV too narrow, and can close."], "caution": "The crystal's structure or ground state is in some doubt; see the notes after the results.", "values": {"r²SCAN_gap_without_the_coupling_eV": 3.12, "r²SCAN_gap_with_the_coupling_eV": 2.95, "valence_top_at": "Γ", "conduction_bottom_at": "Γ", "valence_spin_splitting_meV": 0, "valence_spin_splitting_coefficient_α_eV_Å": 0, "conduction_spin_splitting_meV": 0, "conduction_spin_splitting_coefficient_α_eV_Å": 0}, "structure": {"cell": {"a": 7.092, "c": 10.974}, "sites": [["Ag", "6b", 0, 0, 0], ["H", "18e", 0.1983, 0, 0.25], ["F", "6a", 0, 0, 0.25], ["F", "18e", 0.3374, 0, 0.25]], "relaxed_in": "r²SCAN", "starting_structure": "a calculated one, made by putting other elements into a structure from the Materials Project or the Crystallography Open Database and relaxing it with the learned potential PET-OMat"}, "ground_state": {"method": "r²SCAN", "program": "dft", "energy_above_hull_meV_per_atom": 0, "magnetic_order": "none"}, "notes_on_the_results": {"notes": ["Without the coupling, neither edge is a threefold level that lies clear of the other bands, so no split-off energy is given.", "The remaining notes are on the crystal's structure and ground state.", "The crystal's relaxation moved far from the starting structure."]}, "run_times": {"this_property": ["r²SCAN+SOC single point with band energies (16 atoms, 80 k-points, with a search for the band edges over many further k-points): 7 s on 16 vCPUs (AMD EPYC)."]}}